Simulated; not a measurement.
{"formula": "MnFeRuGa", "space_group": "Cm", "property": "orbital make-up of the electronic states", "method": {"name": "r²SCAN, with Löwdin's projections of the states", "program": "our DFT code", "known_error": "In our tests on 61 crystals, our DFT code and VASP agreed within 0.05 eV on a centre and 1 point on a share nine times in ten, but another choice of orbitals often changes a share by 10 to 60% of itself, and typically moves a centre by 0.1 eV, or by 0.3 for an early metal's d and 0.7 for a metal's p."}, "notes": ["Our DFT code projects the states on free atoms' orbitals, made orthogonal by Löwdin's method, and our own script averages over energy, so counts and shares are approximate.", "A shell's centre is the mean energy of the middle 80% of its filled states, over all its element's atoms, and its marks are the means around their 10% and 90% points. Its count includes its share of the bonds, so a formally empty shell has one too.", "Energies are from the Fermi level, and states are counted down to −12 eV, or −17 for Ga 4s and Ga 4p. A shell may have gaps between its marks, so its centre is a mean and needn't be a level. Weight in a distant band can pull a mark far out, and the centre too.", "Densities of states are of both spins, and are converged to about 5%, except beside narrow peaks and in dips. Those at the Fermi level are averaged over about 0.1 eV, so beside a steep edge they take in its tail.", "The rest of the states lies in shells that aren't named, such as most elements' outer s, or in no orbital, as between the atoms. Most metals' empty p shells aren't projected on, so their neighbours' counts and shares take in part of that weight.", "The remaining notes are on the crystal's structure and ground state.", "r²SCAN puts the magnetic metals Cr, Fe and Co too low in energy beside many of their compounds, so one that has been made can seem unstable, most of all where that element is among its competing phases.", "r²SCAN can give a metal moments that are too large, or that the real one lacks, and can choose the wrong order."], "structure": {"cell": {"a": 7.717, "b": 3.99, "c": 7.732, "beta": 117.65}, "sites": [["Mn", "2a", 0, 0, 0], ["Mn", "2a", 0.4949, 0, 0.4996], ["Fe", "2a", 0.1261, 0, 0.3766], ["Fe", "2a", 0.6191, 0, 0.8744], ["Ru", "2a", 0.3747, 0, 0.122], ["Ru", "2a", 0.8689, 0, 0.627], ["Ga", "2a", 0.2415, 0, 0.7477], ["Ga", "2a", 0.7541, 0, 0.2518]], "relaxed_in": "r²SCAN", "starting_structure": "a calculated one from the Open Quantum Materials Database"}, "values": {"filled_shells": {"Mn 3d": {"electrons_per_atom": 5.6, "centre_eV": -2.68, "lower_mark_eV": -4.5, "upper_mark_eV": -0.9}, "Fe 3d": {"electrons_per_atom": 6.7, "centre_eV": -2.76, "lower_mark_eV": -4.5, "upper_mark_eV": -0.6}, "Ru 4d": {"electrons_per_atom": 7.5, "centre_eV": -2.5, "lower_mark_eV": -4.8, "upper_mark_eV": -0.7}, "Ga 4s": {"electrons_per_atom": 1.2, "centre_eV": -7.43, "lower_mark_eV": -9.1, "upper_mark_eV": -2.5}, "Ga 4p": {"electrons_per_atom": 2.6, "centre_eV": -3.69, "lower_mark_eV": -6.0, "upper_mark_eV": -0.9}}, "states_at_the_fermi_level_per_eV_per_atom": 0.41, "mean_states_per_eV_per_atom_in_ranges_from_the_fermi_level": {"−1.5 to 0 eV": 0.91, "−0.3 to 0 eV": 0.64, "0 to 0.3 eV": 0.51, "0 to 1.5 eV": 0.64}, "shares_at_the_fermi_level_percent": {"Fe 3d": 37, "Ru 4d": 30, "Mn 3d": 16, "Ga 4p": 10, "Ga 4s": 1, "the rest": 7}, "states_at_the_fermi_level_per_eV_per_atom_of_its_element": {"Mn 3d": 0.26, "Fe 3d": 0.62, "Ru 4d": 0.49, "Ga 4s": 0.017, "Ga 4p": 0.16}}, "ground_state": {"method": "r²SCAN", "program": "our DFT code", "energy_above_hull_meV_per_atom": 85, "magnetic_order": "antiferromagnetic"}, "notes_on_the_results": {"notes": ["Within 1.5 eV of the Fermi level the density of states, per eV and atom and averaged over about 0.1 eV, is highest (1.23) at the lower end of that range. Within 1.5 eV of the Fermi level it is lowest (0.41) at the Fermi level.", "The remaining notes are on the crystal's structure and ground state.", "The crystal's relaxation began in space group F-43m with 4 atoms in the primitive cell, and didn't keep that symmetry."]}, "run_times": {"this_property": ["Our DFT code, r²SCAN single point with density of states (16 atoms, 225 k-points, 1,700-point k-mesh for the density of states, spin-polarised): 3.6 min on 16 vCPUs (AMD EPYC)."]}}